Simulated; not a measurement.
{"formula": "Y3Ga3Cr2O12", "space_group": "Ia-3d", "property": "lattice thermal conductivity", "of": {"temperature_K": 300}, "method": {"name": "the phonons' Boltzmann equation with three-phonon, four-phonon and isotope scattering but none by spins, and wave-like tunnelling between branches, on forces from r²SCAN+U", "program": "The DFT code, phono3py 4.13 and FourPhonon 1.3, with our own scripts for the force constants", "known_error": "Our test against measurement left out runs that failed such a check."}, "notes": ["The crystal is taken as perfectly ordered, and any mixing of its elements on one kind of site, as in a solid solution, would usually lower the conductivity, and greatly if their masses differ widely.", "The forces are those of the antiferromagnetic state that was calculated, at 0 K. Heat that the spins carry is left out, and so is their scattering of phonons. That scattering would lower the lattice's part, above all where the spins are disordered. In our test at 300 K, MnF₂, MnO and MnTe, and NiO and Fe₂O₃ with a U, came out at 0.7 to 1.4 times their measured conductivities, but Cr₂O₃ at 3.4 times.", "Wavevectors q are in the reciprocal axes of the conventional cell.", "The remaining notes are on the crystal's structure and ground state.", "In our tests on oxides, the gap in r²SCAN with a U missed measured ones by 0.5 eV on average, and was about as often too wide as too narrow.", "r²SCAN+U can choose the wrong magnetic order, or give one to a crystal that really has none."], "caution": "Some of these results are doubtful; see the notes after them.", "values": {"conductivity_W_per_m_K": null}, "structure": {"cell": {"a": 12.286}, "sites": [["Y", "24c", 0.125, 0, 0.25], ["Ga", "24d", 0.375, 0, 0.25], ["Cr", "16a", 0, 0, 0], ["O", "96h", 0.0276, 0.056, 0.6505]], "relaxed_in": "r²SCAN+U (U = 1 eV on Cr)", "starting_structure": "a calculated one from the Materials Project"}, "ground_state": {"method": "r²SCAN+U", "program": "dft", "energy_above_hull_meV_per_atom": 0, "magnetic_order": "antiferromagnetic", "kind_of_order_is_decided_in_this_method": false}, "notes_on_the_results": {"notes": ["The conductivity isn't settled, since the mesh of phonons is too coarse for it.", "The solution itself came to 8.73 W/(m K), as a mean over directions. That and the figures below may be far off, and count as no values. The force constants were fitted to the forces in 18 randomly displaced supercells, with Born charges found by perturbation theory with PBEsol+U, on the crystal as relaxed in that, with a U of 2.8 eV on Cr.", "The heat capacity is 2.69 MJ/(m³ K). In displacements as large as classical thermal motion's, the cubic forces are 14% of the harmonic ones. The strongest bonds set that figure, which says little of a loosely held atom. Over all the modes, most of which carry little heat, the phonons' widths are on average 1.3% of their frequencies. Four-phonon collisions make 2% of the scattering of those that carry the heat.", "Half of the heat is carried by phonons below 55 cm⁻¹, and nine tenths below 125, in a spectrum that reaches 746. Half is carried by free paths of over 100 nm, in modes that hold 0.45% of the heat capacity. Half is carried by phonons that are faster than 3.8 km/s, and half by those that live longer than 26 ps. These medians follow whichever modes still carry the heat, so more scattering can raise them.", "By frequency, 20% of the heat is carried below 50 cm⁻¹, and from there, in steps of 25 cm⁻¹, the shares are 44, 19, 7, 1, 2, 1 and 1%, with 4% above 225. By branch, counted from the lowest at each wavevector, the first 6 carry 20, 28, 30, 2, 4 and 1%, and the other 234 together 14%.", "These are the 8 modes with the largest shares of the heat on this mesh of 125 wavevectors, each with its number of equivalent wavevectors, its frequency, speed and lifetime, and their joint share: branch 3 at q = (1/5, 1/5, 0), ×12, 55 cm⁻¹, 7.1 km/s, 34 ps, 16.9%; branch 2 at q = (1/5, 1/5, 0), ×12, 31 cm⁻¹, 3.9 km/s, 65 ps, 9.8%; branch 2 at q = (2/5, 1/5, 1/5), ×24, 52 cm⁻¹, 3.8 km/s, 36 ps, 7.5%; branch 3 at q = (2/5, 1/5, 1/5), ×24, 94 cm⁻¹, 6.5 km/s, 12 ps, 7.5%; branch 1 at q = (2/5, 1/5, 1/5), ×24, 52 cm⁻¹, 3.8 km/s, 28 ps, 5.8%; branch 2 at q = (3/5, 1/5, 0), ×24, 66 cm⁻¹, 3.5 km/s, 26 ps, 4.2%; branch 1 at q = (1/5, 1/5, 0), ×12, 31 cm⁻¹, 3.9 km/s, 26 ps, 3.9%; branch 3 at q = (2/5, 0, 0), ×6, 77 cm⁻¹, 6.7 km/s, 19 ps, 3.4%. The modes nearest Γ also stand for the longer waves that the mesh misses, so their shares, and those of the lowest frequencies, depend on the mesh.", "It would be 2% higher without four-phonon scattering, 11% higher with one isotope of each element, and the same by relaxation times. Tunnelling between modes gives 10% of it, or 0.90 W/(m K), which is left out of the shares of the heat above. Our own correction for the longest sound waves, which phono3py's mesh samples poorly, gives 17% of the conductivity. In grains of 100 nm, whose walls scatter every phonon, it is 4.69 W/(m K), or 54% as much. That includes 0.90 W/(m K) of tunnelling, which was calculated again with the walls' scattering added to the modes' widths. Of the heat in those grains, tunnelling aside, half is carried below 81 cm⁻¹ and nine tenths below 201, and the lowest three branches carry 62%. Tunnelling isn't calculated again for the mean values without four-phonon scattering and with one isotope of each element, but is held at 0.90 W/(m K).", "By the fitted force constants, the lowest optical mode at Γ is 109 cm⁻¹, with 59% of its kinetic energy on Y, 17% on O and 16% on Ga; and the lowest mode of the waves that double the cell, at N, is 72 cm⁻¹, moving the atoms mostly across the wavevector, with 36% of its kinetic energy on Y, 29% on Ga, 22% on O and 12% on Cr. A mode can be low because its atoms are heavy, so these shares needn't show which atom is held most loosely.", "A separate calculation of its harmonic spectrum, by frozen waves, found no imaginary mode at its own wavevectors.", "The remaining notes are on the crystal's structure and ground state.", "The magnetic order is undecided, since the lowest states are too close to rank with confidence."]}, "run_times": {"this_property": ["Drawing of randomly displaced supercells: 8 s on 4 vCPUs (AMD EPYC).", "r²SCAN+U single point, 22 runs (spin-polarised): from 84 s (320 atoms, 1 k-point) to 6.9 min (400 atoms, 2 k-points) on 16 vCPUs, summing to 77 min.", "PBEsol+U single point, 2 runs (80 atoms, spin-polarised): 17 s (3×3×3 k-mesh) and 43 s (4×4×4 k-mesh) on 16 vCPUs (Intel Xeon).", "PBEsol+U relaxation (80 atoms, 3×3×3 k-mesh, spin-polarised, 6 steps): 27 s on 16 vCPUs (AMD EPYC).", "PBEsol+U single point with band energies, 2 runs (80 atoms, 4×4×4 k-mesh, spin-polarised): 46 s (bands at 8 k-points) and 60 s (bands at 4 k-points) on 16 vCPUs (Intel Xeon).", "PBEsol+U DFPT permittivity and Born charges with their ground state (80 atoms, 3×3×3 k-mesh, further k-points of its own for the field's response, spin-polarised): 2.6 min on 16 vCPUs (Intel Xeon).", "phono3py and FourPhonon, phonon Boltzmann transport with three-phonon scattering and randomly sampled four-phonon processes, after a fit of force constants to given forces (80 atoms, 125 three-phonon q-points): 11 min on 32 vCPUs (AMD EPYC).", "Together these used 28 vCPU-hours."]}}